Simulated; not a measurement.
{"series": "added H (5/4 for each (1×1) cell), on bare (100) faces of the class: group IV", "what_changes": "the material, and with it the slab's cell and thickness", "about": "These values are gathered from the members' own records, and the series may have further members that aren't given here. A pair of members is compared in the methods that have both. The methods disagree on it if two put it in opposite orders, each by more than any stated margin, and it's otherwise too close to tell if one is within that margin. Signs are counted likewise. A percentage is null where the mean size is within the margin. Agreement between methods doesn't show that they're right.", "quantities": [{"quantity": "the mean energy of 1/2 H₂(g) → H(surface), in eV", "methods_and_checks": ["r²SCAN+rVV10, on the lowest structures that a search on learned potentials and DFT's relaxations found. A mean or a change counts from the starting surface. RPBE, rev-vdW-DF2 and HSE06 are single points on the r²SCAN+rVV10 structures and lattice, and of those only rev-vdW-DF2 has dispersion. The cell keeps the untreated lattice, so a modified layer can be strained. Energies have no zero-point, thermal or spin–orbit terms, and none is a barrier. Against measurements, r²SCAN+rVV10 overbound atoms on metals by a mean 12% of their bonds (28% for halogens), where RPBE erred by 5%, and its shifts of levels were off by 38%. Both missed our marks. No binding energy was checked on a semiconductor."], "members": [{"member": "bare Ge(100), with buckled dimers (p(2×2)), at 7.8 per nm²", "note": "Back bonds broken in the cell: 1. Added atoms that lie beneath a neighbour: 0. Atoms other than H, N, O, S and halogens that lie over 1.2 Å from the starting places that they best match: 1 Ge (up to 1.3 Å).", "r²SCAN+rVV10": -0.53, "RPBE": -0.28, "rev-vdW-DF2": -0.35, "HSE06": -0.51}, {"member": "bare Si(100), with buckled dimers (p(2×2)), at 8.5 per nm²", "note": "Back bonds broken in the cell: 1. Added atoms that lie beneath a neighbour: 0. Atoms other than H, N, O, S and halogens that lie over 1.2 Å from the starting places that they best match: 1 Si (up to 1.3 Å).", "r²SCAN+rVV10": -0.88, "RPBE": -0.69, "rev-vdW-DF2": -0.77, "HSE06": -0.88}, {"member": "bare Si₀.₅Ge₀.₅(100), with buckled dimers (p(2×2)), at 8.2 per nm²", "note": "Back bonds broken in the cell: 1. Added atoms that lie beneath a neighbour: 0. Atoms other than H, N, O, S and halogens that lie over 1.2 Å from the starting places that they best match: 1 Si (up to 1.2 Å).", "r²SCAN+rVV10": -0.7, "RPBE": -0.46, "rev-vdW-DF2": -0.54, "HSE06": -0.68}, {"member": "bare diamond(100), with symmetric dimers (2×1), at 19.8 per nm²", "note": "Back bonds broken in the cell: 2. Added atoms that lie beneath a neighbour: 0.", "r²SCAN+rVV10": -1.58, "RPBE": -1.35, "rev-vdW-DF2": -1.46, "HSE06": -1.6}], "agreement": {"margin": 0.03, "all methods": {"on_each_member's_sign": {"agree": 4, "disagree": 0}, "on_each_pair's_order": {"agree": 6, "disagree": 0}}, "RPBE against r²SCAN+rVV10": {"on_each_member's_sign": {"agree": 4, "disagree": 0}, "on_each_pair's_order": {"agree": 6, "disagree": 0}, "mean_difference": 0.227, "mean_absolute_difference_as_percent_of_the_mean_size": 24.7, "mean_absolute_difference_in_changes_between_members_as_percent_of_their_mean_size": 5.7}, "rev-vdW-DF2 against r²SCAN+rVV10": {"on_each_member's_sign": {"agree": 4, "disagree": 0}, "on_each_pair's_order": {"agree": 6, "disagree": 0}, "mean_difference": 0.143, "mean_absolute_difference_as_percent_of_the_mean_size": 15.4, "mean_absolute_difference_in_changes_between_members_as_percent_of_their_mean_size": 7.5}, "HSE06 against r²SCAN+rVV10": {"on_each_member's_sign": {"agree": 4, "disagree": 0}, "on_each_pair's_order": {"agree": 6, "disagree": 0}, "mean_difference": 0.005, "mean_absolute_difference_as_percent_of_the_mean_size": 1.6, "mean_absolute_difference_in_changes_between_members_as_percent_of_their_mean_size": 4.2}}}, {"quantity": "the rise of the vacuum level over the slab's inside, in eV", "methods_and_checks": ["r²SCAN+rVV10, on the lowest structures that a search on learned potentials and DFT's relaxations found. A mean or a change counts from the starting surface. RPBE, rev-vdW-DF2 and HSE06 are single points on the r²SCAN+rVV10 structures and lattice, and of those only rev-vdW-DF2 has dispersion. The cell keeps the untreated lattice, so a modified layer can be strained. Energies have no zero-point, thermal or spin–orbit terms, and none is a barrier. Against measurements, r²SCAN+rVV10 overbound atoms on metals by a mean 12% of their bonds (28% for halogens), where RPBE erred by 5%, and its shifts of levels were off by 38%. Both missed our marks. No binding energy was checked on a semiconductor. A rebuilt layer's shift of levels depends on the structure that its search ended in, which all the methods share. In 76 such layers a second search moved it by a mean 22% (0.24 eV) in r²SCAN+rVV10, and by up to 2 eV, with a change of sign. It moved 78 plain overlayers' shifts by a mean 4%, and seven of those by 0.05 to 0.5 eV."], "members": [{"member": "bare Ge(100), with buckled dimers (p(2×2)), at 7.8 per nm²", "r²SCAN+rVV10": -0.21, "RPBE": -0.08, "rev-vdW-DF2": -0.07, "HSE06": -0.15}, {"member": "bare Si(100), with buckled dimers (p(2×2)), at 8.5 per nm²", "r²SCAN+rVV10": -0.41, "RPBE": -0.32, "rev-vdW-DF2": -0.32, "HSE06": -0.39}, {"member": "bare Si₀.₅Ge₀.₅(100), with buckled dimers (p(2×2)), at 8.2 per nm²", "r²SCAN+rVV10": -0.31, "RPBE": -0.19, "rev-vdW-DF2": -0.19, "HSE06": -0.26}, {"member": "bare diamond(100), with symmetric dimers (2×1), at 19.8 per nm²", "r²SCAN+rVV10": -2.75, "RPBE": -2.72, "rev-vdW-DF2": -2.76, "HSE06": -2.81}], "agreement": {"margin": 0.03, "all methods": {"on_each_member's_sign": {"agree": 4, "disagree": 0}, "on_each_pair's_order": {"agree": 6, "disagree": 0}}, "RPBE against r²SCAN+rVV10": {"on_each_member's_sign": {"agree": 4, "disagree": 0}, "on_each_pair's_order": {"agree": 6, "disagree": 0}, "mean_difference": 0.0925, "mean_absolute_difference_as_percent_of_the_mean_size": 10.1, "mean_absolute_difference_in_changes_between_members_as_percent_of_their_mean_size": 4.3}, "rev-vdW-DF2 against r²SCAN+rVV10": {"on_each_member's_sign": {"agree": 4, "disagree": 0}, "on_each_pair's_order": {"agree": 6, "disagree": 0}, "mean_difference": 0.085, "mean_absolute_difference_as_percent_of_the_mean_size": 9.8, "mean_absolute_difference_in_changes_between_members_as_percent_of_their_mean_size": 6.2}, "HSE06 against r²SCAN+rVV10": {"on_each_member's_sign": {"agree": 4, "disagree": 0}, "on_each_pair's_order": {"agree": 6, "disagree": 0}, "mean_difference": 0.0175, "mean_absolute_difference_as_percent_of_the_mean_size": 5.2, "mean_absolute_difference_in_changes_between_members_as_percent_of_their_mean_size": 5.1}}}]}